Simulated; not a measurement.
{"formula": "Ta2Au", "space_group": "P4_2/mnm", "property": "electric field gradients and quadrupole couplings", "method": {"name": "r²SCAN", "program": "dft", "known_error": "These runs use's own PAW data, which differ from the ground state's."}, "notes": ["The gradients are for atoms at rest. Vzz is the tensor's principal value of largest size. A coupling is the size of eQVzz/h, for the isotope's tabulated quadrupole moment Q (Stone, IAEA, INDC(NDS)-0833, 2021). A site's number counts its element's sites in the structure's order.", "Spin–orbit coupling is left out, which can move the gradients at and beside Ta and Au. In our tests it moved some heavy elements' by next to nothing, and Bi's in Bi₂Se₃ by over half.", "The remaining notes are on the crystal's structure and ground state.", "A real form can lie above another if it is made at high pressure or temperature. DFT can also misrank two forms, as r²SCAN puts rutile above anatase, and hcp Co above bcc."], "caution": "Some of these results are doubtful; see the notes after them.", "values": {"sites": {"Ta1": {"Vzz_1e21_V_per_m2": 14.8, "asymmetry": 0.43, "isotope": "181Ta", "quadrupole_coupling_size_MHz": 1132, "highest_NQR_line_MHz": 238}, "Ta2": {"Vzz_1e21_V_per_m2": -2.58, "asymmetry": 0.6, "isotope": "181Ta", "quadrupole_coupling_size_MHz": 198, "highest_NQR_line_MHz": 40.9}, "Ta3": {"Vzz_1e21_V_per_m2": 11.9, "asymmetry": 0.59, "isotope": "181Ta", "quadrupole_coupling_size_MHz": 914, "highest_NQR_line_MHz": 189}, "Au1": {"Vzz_1e21_V_per_m2": -11.9, "asymmetry": 0.59, "Vzz_axis": "at right angles to c", "isotope": "197Au", "quadrupole_coupling_size_MHz": 158, "highest_NQR_line_MHz": 83.2}, "Au2": {"Vzz_1e21_V_per_m2": 10.1, "asymmetry": 0.55, "Vzz_axis": "at right angles to c", "isotope": "197Au", "quadrupole_coupling_size_MHz": 134, "highest_NQR_line_MHz": 70.3}}}, "structure": {"cell": {"a": 10.057, "c": 5.2}, "sites": [["Ta", "4f", 0.3957, 0.3957, 0], ["Ta", "8i", 0.1288, 0.4647, 0], ["Ta", "8j", 0.1828, 0.1828, 0.2499], ["Au", "2a", 0, 0, 0], ["Au", "8i", 0.0639, 0.7326, 0]], "relaxed_in": "r²SCAN", "starting_structure": "a calculated one from the Materials Project"}, "ground_state": {"method": "r²SCAN", "program": "dft", "energy_above_hull_meV_per_atom": 71, "magnetic_order": "none"}, "notes_on_the_results": {"notes": ["By Löwdin's projections in the DFT code, Au1's d orbitals hold 9.48 electrons, and dxy + dx²−y² − (dxz + dyz)/2 − dz² is +0.01, with z along the axis of Vzz; Au2's d orbitals hold 9.40 electrons, and dxy + dx²−y² − (dxz + dyz)/2 − dz² is −0.03, with z along the axis of Vzz. These counts move charge from anions to cations, so they compare only between sites with like neighbours, and to about 0.03 electron. A positive imbalance makes Vzz more positive, but uneven p orbitals, which aren't counted, often outweigh it.", "The gradient at Au1 and Au2 is less sure than the known error says. Those of linear gold(I) were 11 to 38% too small, and those of square-planar gold(III) up to 1.9 mm/s off, most of all where the measured one is near zero.", "At Ta1, Ta2 and Ta3, a coarser mesh of k-points may change the gradient by up to a quarter, or by 0.04 × 10²¹ V/m² where it is small.", "The remaining notes are on the crystal's structure and ground state.", "Another structure of this formula, one from OQMD in space group Fmmm, lies 38 meV per atom below the crystal."]}, "run_times": {"this_property": ["r²SCAN single point with electric field gradients (30 atoms, 192 k-points): 2.3 min on 4 vCPUs (Intel Xeon).", "r²SCAN single point with electric field gradients on a coarser k-mesh as a check (30 atoms, 108 k-points): 3.5 min on 4 vCPUs (Intel Xeon).", "r²SCAN single point (30 atoms, 180 k-points): 23 s on 16 vCPUs (AMD EPYC).", "Together these used 29 vCPU-minutes."]}}